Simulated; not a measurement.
{"formula": "BiSbTe3", "space_group": "P2/m", "property": "a dopant's or impurity's charge states, levels and formation energy", "of": {"defect": "Ru on Sb's site"}, "series": ["Guests on Sb's site in BiSbTe3 (P2/m)", "Ru on Sb's site in different crystals"], "results": {"r²SCAN+rVV10": {"method": {"name": "r²SCAN+rVV10 supercell at one k-point, searched from several starting structures in PBEsol, corrected for its size, and set against HSE06's band edges, with the energies of the states that are stable or nearly so from a larger supercell of 100 atoms at four k-points", "program": "VASP 6.6.1 for the supercells and the alignment of the band edges, and our DFT code for the host's permittivities, gap in HSE06 and competing phases, with our own scripts for the search, the relaxations and the size correction", "known_error": "As it's run here, against 33 measured levels of 4d and 5d metals on a site (21 in Si or Ge), this method was 0.18 eV off on average, or 14% of the gap (35% at worst), and mostly too high, where guessing mid-gap is 26% off. Any that it didn't find in the gap (5) count as at its edge. That passed our mark. For impurities of all sorts it missed our pass mark in Ge, since it lacked over a fifth of the levels and it often mistook the change from one guest to another: 29 levels were 24% of the gap off on average, and mostly too high. The tests of the method as it's run here weren't blind: the calculation, and our rules for which values count, were refined after results on those cases had been seen, though nothing was fitted to them. Formation energies were checked only for 8 interstitial 3d metals in Si, and were 0.43 eV (16%) from measured ones on average, and mostly too low.", "formation_energies": "They are VASP's, all raised by 0.01 eV, which is our DFT code's difference from it on single points at a charge of −1, each with its own elements. That is because VASP's PAW files here are lighter."}, "values": {"host_band_gap_in_HSE06_eV": 0.6, "stable_charges": [0, -1], "transition_levels": [{"charges": "0/-1", "above_valence_band_eV": 0.15, "below_conduction_band_eV": 0.45}], "formation_energy_with_fermi_level_at_valence_band_top_eV": {"+3": 2.47, "+2": 2.21, "+1": 1.92, "0": 1.74, "-1": 1.9}, "formation_energy_with_fermi_level_in_mid_gap_eV": 1.59, "growth_for_these_energies": {"favours_the_defect": "most", "chemical_potentials_from_elements_at_0_K_eV": {"Ru": -0.92, "Sb": -0.09}, "in_equilibrium_with": ["solid Sb₂Te₃ from the Materials Project", "solid RuSbTe from our own calculations", "solid RuTe₂ from the Materials Project"]}, "unpaired_electrons": {"0": 1, "-1": 0}, "capture_of_a_carrier": {"check_of_the_relaxation_energy": {"method": "r²SCAN+rVV10 in VASP, on its own structures, corrected for each cell's size", "in_the_first_supercell_at_one_k_point_eV": 0.07, "in_100_atoms_with_four_k_points_eV": 0.06}, "charge_before": 0, "captures": "electron", "zero_phonon_line_eV": 0.45, "relaxation_energy_eV": 0.07, "mean_phonon_energy_meV": null, "huang_rhys_factor": null, "classical_barrier_to_nonradiative_capture_eV": null, "emission_peak_if_radiative_eV": 0.38, "emission_width_at_300_K_eV": 0.14}}, "bader_charges": {"method": "Bader's partition of r²SCAN+rVV10's density in our DFT code, on VASP's structures and spins, in units of e. They are usually much smaller than formal charges.", "by_the_cell's_charge": {"0": {"guest": 0.16, "atom_that_it_replaces": 0.6, "nearest_neighbours": [{"element": "Te", "count": 6, "mean_charge": -0.39, "in_the_perfect_crystal": -0.48}]}, "−1": {"guest": 0.08, "atom_that_it_replaces": 0.6, "nearest_neighbours": [{"element": "Te", "count": 6, "mean_charge": -0.41, "in_the_perfect_crystal": -0.48}]}}}, "second_code": {"method": "Our DFT code repeated the stable states in r²SCAN+rVV10 as single points on VASP's structures and spins, with its own PAW files and its own energies of the elements. It then searched each for a lower electronic state, with the spin free and the atoms held. The structures, the band edges, any change in a larger supercell and any hydrogen-like estimate are taken from the first calculation, so those aren't checked.", "levels_above_valence_band": {"(0/−1)": {"VASP_eV": 0.15, "dft_eV": 0.16, "difference_as_percent_of_the_gap": 1.3}}, "formation_energy_from_the_elements_in_mid_gap": {"VASP_eV": 0.75, "dft_eV": 0.77, "difference_as_percent": 1.7}, "search_by_charge": {"0": "It found no state more than 0.05 eV lower.", "−1": "It found no state more than 0.05 eV lower."}}}, "HSE06": {"method": {"name": "HSE06 supercell at one k-point, with the atoms relaxed from where r²SCAN+rVV10 left them after a search in PBEsol, and corrected for its size, with r²SCAN+rVV10's changes of energy in a larger supercell of 100 atoms at four k-points", "program": "Our DFT code, after the semilocal runs in VASP 6.6.1, with our own scripts for the search, the relaxations and the size correction", "known_error": "As it's run here, against 33 measured levels of 4d and 5d metals on a site (21 in Si or Ge), this method was 0.12 eV off on average, or 10% of the gap (32% at worst), and mostly too high, where guessing mid-gap is 26% off. Any that it didn't find in the gap (6) count as at its edge. That passed our mark. For impurities of all sorts it missed our pass mark in Ge, since it lacked over a fifth of the levels and it often mistook the change from one guest to another: 30 levels were 24% of the gap off on average, and mostly too high. The tests of the method as it's run here weren't blind: the calculation, and our rules for which values count, were refined after results on those cases had been seen, though nothing was fitted to them."}, "values": {"host_band_gap_eV": 0.63, "stable_charges": [0, -1], "transition_levels": [{"charges": "0/-1", "above_valence_band_eV": 0.07, "below_conduction_band_eV": 0.56}]}}, "DD-RSH-CAM": {"method": {"name": "DD-RSH-CAM supercell at one k-point, with the atoms relaxed from where r²SCAN+rVV10 left them after a search in PBEsol, and corrected for its size, with r²SCAN+rVV10's changes of energy in a larger supercell of 100 atoms at four k-points", "program": "Our DFT code, after the semilocal runs in VASP 6.6.1, with our own scripts for the search, the relaxations and the size correction", "known_error": "As it's run here, against 31 measured levels of 4d and 5d metals on a site (21 in Si or Ge), this method was 0.17 eV off on average, or 13% of the gap (32% at worst), and mostly too high, where guessing mid-gap is 25% off. Any that it didn't find in the gap (6) count as at its edge. That passed our mark. It gave no value for 2 more. For impurities of all sorts it missed our pass mark in Ge, since it lacked over a fifth of the levels and it often mistook the change from one guest to another: 30 levels were 23% of the gap off on average, and mostly too high. The tests of the method as it's run here weren't blind: the calculation, and our rules for which values count, were refined after results on those cases had been seen, though nothing was fitted to them."}, "values": {"host_band_gap_eV": 0.47, "stable_charges": [0, -1], "transition_levels": [{"charges": "0/-1", "rests_on": "a hydrogen-like model with r²SCAN's band mass", "above_valence_band_eV": 0.0, "below_conduction_band_eV": 0.47, "kind": "shallow acceptor"}]}}}, "agreement": "The functionals r²SCAN+rVV10, HSE06 and DD-RSH-CAM agree that this defect can turn negative (an acceptor level), and that it is stable at a charge of 0 and −1. A level counts here however deep it is, and needn't dope the crystal. The one level that can be compared is (0/−1): r²SCAN+rVV10, HSE06 and DD-RSH-CAM put it 25%, 11% and 0% of the way up their gaps, and differ by 25% of the gap. In DD-RSH-CAM it is taken as shallow, with a hydrogen-like model's depth. These results aren't independent: the hybrids start from r²SCAN+rVV10's structures and spins, or from each other's, and try no other charge, and r²SCAN+rVV10 takes HSE06's band edges.", "formation_energy_from_the_elements_in_mid_gap": {"about": "The guest comes from its element at 0 K, and any atom that it replaces returns to its own, so no compound limits their chemical potentials. The Fermi level is in the middle of HSE06's gap, and each method has its own lowest charge there. The elements have r²SCAN's structures and magnetic orders in each method, but for weak moments and moves worth under 0.05 eV, and any change that r²SCAN found in a larger supercell is added in each. Unless it's noted otherwise, the r²SCAN and rev-vdW-DF2 values are VASP's, shifted by our DFT code's difference from it on single points in r²SCAN. The HSE06 value comes from the same code and supercells as its levels, with no dispersion forces. The rev-vdW-DF2 value comes from single points in VASP on r²SCAN's structures and spins, at each charge within 0.5 eV of the lowest in r²SCAN. HSE06's and rev-vdW-DF2's formation energies haven't been checked against measurements. HSE06's value rests on elemental Ru, and a hybrid is poorly suited to a metal with partly filled d bands.", "r²SCAN+rVV10": {"program": "VASP, shifted towards our DFT code", "charge": -1, "energy_eV": 0.77}, "HSE06": {"program": "our DFT code", "charge": -1, "energy_eV": 0.13, "by_charge_with_fermi_level_at_valence_band_top_eV": {"0": 0.38, "−1": 0.45}}, "rev-vdW-DF2": {"program": "VASP, shifted towards our DFT code", "charge": -1, "energy_eV": 0.97}, "agreement": {"on_the_sign": "they agree", "spread_eV": 0.84, "spread_as_percent_of_the_mean_size": 135}}, "explaining_quantities": {"about": "These are for the first supercell, and the charges that came out stable, except those whose energy is only an estimate. Each functional relaxes from the last one's structure, and stops once it's predicted to gain under 8 meV more (16 in r²SCAN, after its first step), so distances may be a few hundredths of an Å off its own minimum, or still the last one's. One k-point can split bonds that should be equal, by as much as 6% for a soft centre in a narrow gap, and so a splitting of that size doesn't show a real distortion. A guest's move off its site may be false too. Orbitals are Kohn–Sham ones at the supercell's one k-point, which misses the band edges, and count from that functional's own valence-band top with no correction for the cell's charge, so they aren't transition levels. The nearest atoms needn't all be bonded.", "host_band_edges_on_r²SCAN+rVV10's_structure_with_the_mean_potentials_aligned": {"r²SCAN+rVV10": {"valence_band_top_eV": 0.0, "conduction_band_bottom_eV": 0.44}, "HSE06": {"valence_band_top_eV": -0.16, "conduction_band_bottom_eV": 0.44}}, "host_static_permittivity_in_r²SCAN_principal_values": [27.1, 157.0, 159.9], "r²SCAN+rVV10": {"moments_and_shares": "within VASP's atomic spheres", "nearest_atoms_of_the_replaced_atom_Å": {"Te": [2.98, 3.01, 3.02, 3.19, 3.2, 3.22]}, "by_charge": {"0": {"nearest_atoms_Å": {"Te": [2.7, 2.7, 2.72, 2.78, 2.78, 2.8]}, "guest_off_its_site_Å": 0.18, "largest_move_of_a_host_atom_Å": 0.42, "the_cell's_moment_μB": 1, "moment_on_the_guest_μB": 0.47, "highest_filled_orbital": {"eV": -0.13, "percent_on_the_guest": 16}, "lowest_empty_orbital": {"eV": 0.12, "percent_on_the_guest": 46}}, "-1": {"nearest_atoms_Å": {"Te": [2.7, 2.71, 2.71, 2.76, 2.76, 2.8]}, "guest_off_its_site_Å": 0.23, "largest_move_of_a_host_atom_Å": 0.46, "the_cell's_moment_μB": 0, "highest_filled_orbital": {"eV": 0.02, "percent_on_the_guest": 42}, "lowest_empty_orbital": {"eV": 0.7, "percent_on_the_guest": 4}}}}, "HSE06": {"moments_and_shares": "Hirshfeld's and Voronoi's, in our DFT code", "nearest_atoms_of_the_replaced_atom_Å": {"Te": [2.96, 2.99, 3.0, 3.18, 3.2, 3.21]}, "by_charge": {"0": {"nearest_atoms_Å": {"Te": [2.68, 2.69, 2.7, 2.74, 2.74, 2.76]}, "guest_off_its_site_Å": 0.22, "largest_move_of_a_host_atom_Å": 0.43, "the_cell's_moment_μB": 1, "moment_on_the_guest_μB": 0.61, "highest_filled_orbital": {"eV": -0.16, "percent_on_the_guest": 4}, "lowest_empty_orbital": {"eV": 0.49, "percent_on_the_guest": 40}}, "-1": {"nearest_atoms_Å": {"Te": [2.68, 2.69, 2.69, 2.72, 2.73, 2.76]}, "guest_off_its_site_Å": 0.25, "largest_move_of_a_host_atom_Å": 0.46, "the_cell's_moment_μB": 0, "highest_filled_orbital": {"eV": -0.06, "percent_on_the_guest": 16}, "lowest_empty_orbital": {"eV": 0.97, "percent_on_the_guest": 2}}}}, "DD-RSH-CAM": {"moments_and_shares": "Hirshfeld's and Voronoi's, in our DFT code", "nearest_atoms_of_the_replaced_atom_Å": {"Te": [2.97, 3.0, 3.01, 3.19, 3.2, 3.22]}, "by_charge": {"-1": {"nearest_atoms_Å": {"Te": [2.69, 2.7, 2.7, 2.74, 2.74, 2.78]}, "guest_off_its_site_Å": 0.25, "largest_move_of_a_host_atom_Å": 0.47, "the_cell's_moment_μB": 0, "highest_filled_orbital": {"eV": -0.13, "percent_on_the_guest": 10}, "lowest_empty_orbital": {"eV": 0.79, "percent_on_the_guest": 2}}}}}, "structure": {"host": {"relaxed_in": "r²SCAN+rVV10", "relaxed_by": "our DFT code", "cell": {"a": 7.526, "b": 4.339, "c": 10.692, "beta": 103.61}, "sites": [["Bi", "2m", 0.3967, 0, 0.1951], ["Sb", "2n", 0.1013, 0.5, 0.8084], ["Te", "1a", 0, 0, 0], ["Te", "1e", 0.5, 0.5, 0], ["Te", "2m", 0.2064, 0, 0.646], ["Te", "2n", 0.2771, 0.5, 0.3604]], "starting_structure": "an ordered model of a disordered alloy, made by putting other elements into a structure from the Materials Project or the Crystallography Open Database and relaxing it with the learned potential PET-OMat"}, "defect_in_r²SCAN+rVV10": {"supercell_vectors_Å": [[-7.526, 8.678, 0.004], [5.016, 4.339, 10.388], [2.51, 8.678, -10.393]], "the_16_nearest_atoms_from_the_guest_by_charge_Å": {"0": [["Te", 1.06, 1.9, -1.59], ["Te", 1.04, -1.91, -1.59], ["Te", -2.16, 0.01, -1.64], ["Te", -1.12, 1.95, 1.64], ["Te", -1.12, -1.96, 1.63], ["Te", 2.28, 0.0, 1.62], ["Sb", 0.0, 4.28, -0.18], ["Sb", -0.01, -4.31, -0.16], ["Bi", -3.72, 2.17, -0.2], ["Bi", -3.74, -2.18, -0.22], ["Bi", 3.77, -2.18, -0.22], ["Bi", 3.8, 2.13, -0.22], ["Sb", -2.45, 0.0, 3.76], ["Bi", 1.26, -2.16, 3.81], ["Bi", 1.28, 2.16, 3.83], ["Te", -2.45, 4.32, -1.95]], "-1": [["Te", 1.03, 1.89, -1.62], ["Te", 1.04, -1.9, -1.62], ["Te", -2.14, 0.01, -1.66], ["Te", -1.12, -1.95, 1.6], ["Te", -1.12, 1.94, 1.61], ["Te", 2.29, 0.0, 1.61], ["Sb", 0.0, 4.28, -0.23], ["Sb", 0.01, -4.3, -0.21], ["Bi", -3.71, 2.17, -0.23], ["Bi", -3.73, -2.16, -0.25], ["Bi", 3.77, 2.14, -0.27], ["Bi", 3.76, -2.18, -0.27], ["Sb", -2.45, 0.01, 3.72], ["Bi", 1.25, -2.16, 3.78], ["Bi", 1.28, 2.17, 3.78], ["Te", 2.51, -4.32, 1.81]]}}}, "notes": {"on all the methods": ["Charges from +3 to −3 were calculated, in a supercell of 50 atoms whose images lie 11.5 Å apart. There, at one mean-value k-point, away from Γ, VASP relaxed 75 defect structures with PBEsol, and then, with r²SCAN+rVV10, the best at each charge that the defect held. A relaxation stops, often at its first step in the second functional, once it is predicted to gain under 4 meV more in the first or 8 meV in the second (16 after its first step), and that gain is counted. One that runs out of steps may have up to 50 meV left. The size correction (after Kumagai and Oba) uses a static permittivity of 27 to 160 by axis. Across a direct gap of only 0.47 eV that permittivity may be too large, and so the correction too small. It may also be unconverged. Of the structures in PBEsol, 24 began from random distortions, at charges of +2, +1, 0 and −1. Where PBEsol left other forms near the best there, the lowest few were relaxed in r²SCAN+rVV10 too. That stage found no clearly lower state that is counted.", "Only the nearest neighbours are listed, so longer bonds may be left out.", "Every value leaves out spin–orbit coupling, which in r²SCAN+rVV10 narrows the host's gap by 0.35 eV (78%).", "The host was relaxed with its symmetry kept. On a coarser k-mesh that both codes took, VASP's gap with the supercell's PAW files differs from our DFT code's in HSE06 by −0.069 eV (−11.4%), and in DD-RSH-CAM by −0.055 eV (−11.9%). The conduction-band bottom is set by our DFT code's gap, so depths below it from VASP's cells would change by as much against VASP's own.", "DD-RSH-CAM's share of exact exchange comes from the electronic permittivity in r²SCAN, and wasn't made self-consistent. Fitted to the screening in the random-phase approximation on r²SCAN's bands, its inverse range is 1.17 Å⁻¹.", "Spin–orbit coupling closes the host's gap in r²SCAN, or nearly does, and may invert its bands, so that gap's change may understate how far the edges move.", "The search can still miss a lower structure. In 91 settled defects of a random sample, twelve further random starting structures at each charge that they held lowered the least energy at some Fermi level by over 0.1 eV in 11, in r²SCAN's first supercell. The median of those falls was 0.4 eV (17% of the gap), and the largest 1.9 eV. Counting unstable charges too, 27 of 424 states fell by over 0.1 eV. This record's values include no such further random structures.", "To scale any error here, 0.1 eV is 17% of this crystal's gap in HSE06. The tests and other runs of ours that the methods' notes cite mostly used earlier builds of the programs."], "on r²SCAN+rVV10": ["Aligned by the mean electrostatic potential, HSE06's valence-band top lies 0.16 eV below r²SCAN+rVV10's, and its conduction-band bottom 0.01 eV above r²SCAN+rVV10's, whose gap is 0.44 eV with the supercell's settings. Unless it is said below, a deep level stays put while those edges move, so its depth changes by that edge's shift.", "With r²SCAN+rVV10, VASP also relaxed the states that are stable or nearly so in a larger supercell, of 100 atoms whose images lie 15.1 Å apart, and corrected them likewise. That changed their energies by +0.19 eV at +1, +0.11 eV at 0 and +0.03 eV at −1. In that cell they and the perfect crystal were last relaxed with four k-points in place of one, which by itself changed their energies by up to 0.02 eV, except that a state with a trapped or a widely spread carrier kept one, and takes that change from a state without it. The results include those changes, while the structures and the relaxation that follows a capture are the first cell's. Any other charge takes the change of the nearest one that was repeated. Counting from the valence-band top, the first cell alone gave (0/−1) at 0.23 eV.", "No positive state was found to be stable in the gap (though the crossing (+1/0) lies only 0.18 eV inside the valence band).", "At a charge of −1, it has 6 Te at 2.70 to 2.80 Å, where Sb had 6 Te at 2.99 to 3.21 Å. At a charge of 0, with one unpaired electron and 56% of the atoms' spin on one Ru, it has 6 Te at 2.70 to 2.80 Å, where Sb had 6 Te at 2.99 to 3.21 Å.", "These energies put the crystal 2 meV per atom above its competing phases of other formulas, which is within the functional's error, so it is taken as level with them, which narrows the chemical potentials' range or fixes them.", "At a charge of 0 the defect can capture an electron from the conduction-band bottom, which frees 0.45 eV. The atoms then move, by 1.8 amu^½ Å in mass-weighted distance, and give 0.07 eV to phonons, so the emission peaks at 0.38 eV. Of that relaxation, 0.04 eV is the correction for the cell's size, mostly for the ions' polarisation beyond it. The motion and its forces are only those within the cell. They relax too little within the cell for the phonons' energy to be told from noise, but by a classical estimate the band is 0.14 eV wide at half its height at 300 K. As it came, that energy is 12 meV, for a Huang–Rhys factor of 5.7, which is only for information. The two states' parabolas cross 0.52 eV up, which is the classical barrier to capture without light. Any error in HSE06's gap passes into these energies. This isn't the light of a transition within Ru's own d or f shells, which wasn't calculated. With so little relaxation the barrier can't be told from noise either. In our tests of an earlier version of this method in GaN, emission peaks were 0.15 to 0.9 eV too low, or 4 to 26% of its gap.", "Where Ru has a partly filled d or f shell, its levels are less sure, since r²SCAN misplaces such a shell.", "At a charge of +3, +2 and +1, where it isn't stable, the last carriers may be the band's own, which only so small a cell holds near the defect.", "The chemical potentials rest on energies at 0 K in r²SCAN+rVV10, by our DFT code, of the elements, the host and any competing phases, each relaxed within its symmetry and searched for lower magnetic states in small cells. Those phases were picked from lists of known and predicted crystals by earlier calculations and learned potentials' estimates, so one may have been missed. Unmeasured cells that seem to be only the host with a little of the guest weren't counted."], "on HSE06": ["Our DFT code then relaxed the perfect cell and six of the defect's structures in HSE06, on the same lattice but without dispersion forces. The perfect cell's atoms moved by up to 0.05 Å, which gained 0.05 eV, and the defect's structures were given the same moves beforehand. The valence-band top and the gap of 0.63 eV are HSE06's by our DFT code for the crystal's own cell, whose atoms were relaxed likewise, but on a k-mesh and with its symmetry kept. That widened the gap by 0.03 eV.", "At each structure's end our DFT code searched for a lower electronic state, with the net spin free. The atoms were held in that search, so it can miss a state that is lower only once they have moved. For the states that count it found none more than 0.03 eV lower.", "With r²SCAN+rVV10, VASP also relaxed the states that are stable or nearly so in a larger supercell, of 100 atoms whose images lie 15.1 Å apart, and corrected them likewise. That changed their energies by +0.19 eV at +1, +0.11 eV at 0 and +0.03 eV at −1. In that cell they and the perfect crystal were last relaxed with four k-points in place of one, which by itself changed their energies by up to 0.02 eV, except that a state with a trapped or a widely spread carrier kept one, and takes that change from a state without it. HSE06 wasn't run in that cell, and its energies at those charges are given the same changes. Any other charge takes the change of the nearest one that was repeated.", "As the Fermi level rises through the gap, the defect's charge goes from 0 to −1. (0/−1) lies 0.07 eV above the valence-band top and 0.56 eV below the conduction-band bottom. No positive state was found to be stable in the gap (though the crossing (+1/0) lies only 0.12 eV inside the valence band).", "Counting from the valence-band top, the study from r²SCAN+rVV10's energies, in HSE06's gap of 0.60 eV on r²SCAN's structure, has (0/−1) at 0.16 eV.", "At a charge of −1, it has 6 Te at 2.68 to 2.76 Å, where Sb had 6 Te at 2.96 to 3.20 Å. At a charge of 0, with one unpaired electron and 60% of the atoms' spin on one Ru, it has 6 Te at 2.68 to 2.76 Å, where Sb had 6 Te at 2.96 to 3.20 Å.", "In HSE06 some of the charge is in a band at a charge of +2, so that state is left out.", "The defect's own relaxation in HSE06 gained 0.04 eV at +3, 0.03 eV at +1, 0.03 eV at 0 and 0.03 eV at −1.", "Where Ru has a partly filled d or f shell, its levels are less sure, since its starting structures and spins come from semilocal functionals, and a hybrid too can misplace such a shell."], "on DD-RSH-CAM": ["Our DFT code then relaxed the perfect cell and six of the defect's structures in DD-RSH-CAM, on the same lattice but without dispersion forces. The perfect cell's atoms moved by up to 0.02 Å, which gained 0.00 eV, and the defect's structures were given the same moves beforehand. The valence-band top and the gap of 0.47 eV are DD-RSH-CAM's by our DFT code for the crystal's own cell, whose atoms were relaxed likewise, but on a k-mesh and with its symmetry kept. That widened the gap by 0.01 eV. DD-RSH-CAM's share of exact exchange falls from 100% at short range to 3% at long range, which is the inverse of the crystal's electronic permittivity, and is half way between at 0.4 Å.", "At each structure's end our DFT code searched for a lower electronic state, with the net spin free. The atoms were held in that search, so it can miss a state that is lower only once they have moved. At a charge of +3 it found a state 0.08 eV lower, with a net moment of 2.0 μB, which isn't counted, since a carrier is in a band or a wide orbital there, which gains too much by exchange with itself in so small a cell.", "With r²SCAN+rVV10, VASP also relaxed the states that are stable or nearly so in a larger supercell, of 100 atoms whose images lie 15.1 Å apart, and corrected them likewise. That changed their energies by +0.19 eV at +1, +0.11 eV at 0 and +0.03 eV at −1. In that cell they and the perfect crystal were last relaxed with four k-points in place of one, which by itself changed their energies by up to 0.02 eV, except that a state with a trapped or a widely spread carrier kept one, and takes that change from a state without it. DD-RSH-CAM wasn't run in that cell, and its energies at those charges are given the same changes. Any other charge takes the change of the nearest one that was repeated.", "As the Fermi level rises through the gap, the defect's charge goes from 0 to −1. (0/−1) is shallow: no deeper state of its hole was found, and a hydrogen-like model with a calculated band mass of 0.17 free-electron masses binds it by under 0.01 eV. No positive state was found to be stable in the gap (though the crossing (+1/−1) lies only 0.11 eV inside the valence band).", "Counting from the valence-band top, the study from r²SCAN+rVV10's energies, in HSE06's gap of 0.6 eV, has (0/−1) at 0.16 eV. That puts (0/−1) 0.45 eV below HSE06's conduction-band bottom.", "At a charge of −1, it has 6 Te at 2.69 to 2.78 Å, where Sb had 6 Te at 2.98 to 3.21 Å.", "In DD-RSH-CAM some of the charge is in a band at a charge of +2, so that state is left out.", "The defect's own relaxation in DD-RSH-CAM gained 0.03 eV at +3, 0.03 eV at +1, 0.02 eV at 0 and 0.02 eV at −1.", "Where Ru has a partly filled d or f shell, its levels are less sure, since its starting structures and spins come from semilocal functionals, and a hybrid too can misplace such a shell.", "A shallow level's depth isn't the hybrid's own, since the model takes the mass and permittivity that the study in r²SCAN used."]}, "run_times": ["HSE06 single point, with a search for lower states, in our DFT code (50 atoms): 285 s on 8 vCPUs (AMD EPYC).", "HSE06 relaxation, with a search for lower states, in our DFT code, 7 runs (50 atoms): 371 to 6,032 s each on 8 vCPUs (AMD EPYC, Intel Xeon).", "HSE06 band edges of the host in our DFT code, 2 runs (10 atoms): 15 to 25 s each on 16 vCPUs (Intel Xeon).", "HSE06 relaxation of the host's own cell in our DFT code (10 atoms): 47 s on 8 vCPUs (AMD EPYC).", "DD-RSH-CAM single point, with a search for lower states, in our DFT code (50 atoms): 1,523 s on 8 vCPUs (Intel Xeon).", "DD-RSH-CAM relaxation, with a search for lower states, in our DFT code, 7 runs (50 atoms): 676 to 4,798 s each on 8 vCPUs (AMD EPYC, Intel Xeon).", "DD-RSH-CAM band edges of the host in our DFT code, 2 runs (10 atoms): 16 to 29 s each on 16 vCPUs (Intel Xeon).", "DD-RSH-CAM relaxation of the host's own cell in our DFT code (10 atoms): 58 s on 8 vCPUs (AMD EPYC).", "HSE06 single point of a reference in our DFT code, 2 runs (2 atoms): 35 to 64 s each on 8 vCPUs (AMD EPYC, Intel Xeon).", "r²SCAN+rVV10 single point, with a search for lower states, in our DFT code, 3 runs (50 atoms): 82 to 157 s each on 8 vCPUs (AMD EPYC, Intel Xeon).", "r²SCAN+rVV10 single point of a reference in our DFT code, 2 runs (2 atoms): 4 to 10 s each on 8 vCPUs (AMD EPYC)."]}